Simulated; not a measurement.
{"formula": "Ca6RuO8", "space_group": "Fm-3m", "property": "a calculation that gave no result", "of": {"calculation": "spin-polarised G₀W₀", "settings": {"start": "r²SCAN"}}, "method": {"name": "spin-polarised G₀W₀, for the crystal as relaxed in r²SCAN", "program": "VASP 6.6.1"}, "notes": ["The remaining notes are on the crystal's structure and ground state.", "r²SCAN can choose the wrong magnetic order, or give one to a crystal that really has none."], "caution": "The crystal's structure or ground state is in some doubt; see the notes after the results.", "structure": {"cell": {"a": 9.431}, "sites": [["Ca", "24d", 0, 0.25, 0.25], ["Ru", "4a", 0, 0, 0], ["O", "8c", 0.25, 0.25, 0.25], ["O", "24e", 0.2183, 0, 0]], "relaxed_in": "r²SCAN", "starting_structure": "a calculated one, made by putting other elements into a structure from the Materials Project or the Crystallography Open Database and relaxing it with the learned potential PET-OMat"}, "ground_state": {"method": "r²SCAN", "program": "our DFT code", "energy_above_hull_meV_per_atom": 10, "magnetic_order": "antiferromagnetic"}, "notes_on_the_results": {"notes": ["In so large a cell the basis's effect is found with parallel spins, and with those r²SCAN+U left no gap.", "The remaining notes are on the crystal's structure and ground state.", "In its magnetic order, a distortion strains the crystal by up to 0.5% and shifts atoms by up to 0.05 Å, which is averaged out in the structure that is given.", "Without a U, the gap in r²SCAN of a compound with moments on an open d shell can be several times too narrow.", "The ground state leaves out spin–orbit coupling, which is strong on Ru, and can change or remove the moments, and with them the order and any gap."]}, "run_times": {"this_calculation": ["VASP, ground state for G₀W₀, unfinished, 2 runs (15 atoms, 1 k-point): 56 to 64 s each on 16 vCPUs (AMD EPYC)."]}}